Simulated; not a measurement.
{"material": "amorphous Si₀.₇Ge₀.₃O₂ on GaN", "family": "amorphous insulators on GaN and silicon carbide", "design": {"channel": "GaN", "host": "Si", "guest": "Ge", "share": 0.3, "nitrogen": 0}, "what": "one periodic stack of amorphous Si₀.₇Ge₀.₃O₂ and GaN(0001), with two interfaces", "formula": "Ga120Ge12H18N120O89Si28", "method": "Quenched from the melt with the learned potential PET-MAD, and partly relaxed in r²SCAN with the channel's inner planes held. The barriers use this stack's line-up, HSE06 edges for the channel, and dielectric-dependent PBE0 edges for the vibrating glass. The channel is two mirrored halves, whose backs are capped with hydrogen and face each other across a gap.", "check_against_measurements": {"summary": "Barriers for holes were compared with 18 photoemission values from three groups, mostly of simple oxides on GaN. A change of insulator within one group's values was 0.63 eV off, against 1.03 eV for predicting no change, but among the metal oxides alone it was hardly better than predicting no change. Barriers for electrons failed the same check (1.6 eV off, no better than no change), and oxynitrides, the interface's own dipole and the other properties are unchecked.", "properties": {"barrier for holes": {"bar": "missed, with an error in a change of 0.63 eV, where 0.5 was allowed and predicting no change gives 1.03", "least_change_taken_as_resolved": "0.65 eV"}}, "failed": {"barrier for electrons": "an error in a change of 1.63 eV, against a bar of 0.50 and 1.60 for predicting no change"}}, "known_limit": "Against 12 measured cases on GaN and SiC, ten of this method's conduction edges were within about 0.8 eV, as often high as low. MgO's was about 3 eV too low, and that of an oxide of Al and Ti 1.5 eV too high. So a change in the barrier for electrons between insulators was no better than predicting none.", "caveats": ["By our own rule, a cell is partly crystallised if its cations' strongest Bragg peak is over half a perfect crystal's. Glassy ones have 0.15 to 0.4 of it, and some lie between.", "The hybrid's gaps of these glasses can miss those of real films by about 2 eV either way. Silica's is 9.9 eV against a measured 8.9 (Afanas'ev and Stesmans, 2000), and MgO's barriers on GaN are 2.3 eV for holes and 0.1 for electrons, against a measured 1.2 and 2.8 (Supardan and colleagues, 2019)."], "against_photoemission": "This very pair wasn't compared. In the check's SiO₂ on GaN, the barrier for holes is within 0.1 eV of the median of 2 series of measurements (whose values span 1.2 eV). This design may miss by another amount.", "quench_ps": 13.8, "partly_crystallised": false, "strongest_bragg_peak_of_the_cations": 0.268, "barriers_ev": {"electrons": 2.484, "holes": 2.517}, "r2scan_gap_at_one_k_point_ev": 2.322, "largest_force_left_ev_angstrom": 0.078, "structure_from_learned_potential": {"lattice_angstrom": [[9.567, 5.524, 0.0], [-9.567, 5.524, 0.0], [0.0, 0.0, 48.237]], "sites_fractional": [["Ga", 0.9998, 0.4964, 0.5794], ["Ga", 0.1695, 0.8432, 0.5839], ["Ga", 0.0003, 0.0051, 0.5851], ["Ga", 0.1702, 0.3346, 0.5817], ["Ga", 0.3369, 0.6654, 0.5758], ["Ga", 0.3407, 0.173, 0.5816], ["Ga", 0.5077, 0.5021, 0.5811], ["Ga", 0.6741, 0.8357, 0.5797], ["Ga", 0.4981, 0.0029, 0.5839], ["Ga", 0.6763, 0.3319, 0.5825], ["Ga", 0.8338, 0.6676, 0.5823], ["Ga", 0.8314, 0.1616, 0.5802], ["N", 0.1682, 0.6683, 0.5708], ["N", 0.3343, 0.0029, 0.5683], ["N", 0.1713, 0.1698, 0.569], ["N", 0.3406, 0.5013, 0.5674], ["N", 0.5027, 0.8355, 0.5694], ["N", 0.5111, 0.3378, 0.5684], ["N", 0.6689, 0.6657, 0.5671], ["N", 0.8392, 0.0025, 0.5669], ["N", 0.6639, 0.1614, 0.5678], ["N", 0.8392, 0.5022, 0.5679], ["N", 0.0002, 0.8365, 0.5703], ["N", 0.0024, 0.3334, 0.5682], ["Ga", 0.1656, 0.6677, 0.5276], ["Ga", 0.3339, 0.0008, 0.5283], ["Ga", 0.1668, 0.166, 0.5286], ["Ga", 0.3345, 0.4985, 0.5269], ["Ga", 0.5025, 0.8362, 0.5277], ["Ga", 0.5018, 0.3336, 0.5281], ["Ga", 0.667, 0.6659, 0.5274], ["Ga", 0.8355, 0.0008, 0.5275], ["Ga", 0.6657, 0.1659, 0.528], ["Ga", 0.8328, 0.5, 0.5277], ["Ga", 0.9996, 0.8345, 0.5292], ["Ga", 0.0001, 0.3327, 0.5276], ["N", 0.0, 0.5, 0.5146], ["N", 0.1667, 0.8333, 0.5146], ["N", 0.0, 0.0, 0.5146], ["N", 0.1667, 0.3333, 0.5146], ["N", 0.3333, 0.6667, 0.5146], ["N", 0.3333, 0.1667, 0.5146], ["N", 0.5, 0.5, 0.5146], ["N", 0.6667, 0.8333, 0.5146], ["N", 0.5, 0.0, 0.5146], ["N", 0.6667, 0.3333, 0.5146], ["N", 0.8333, 0.6667, 0.5146], ["N", 0.8333, 0.1667, 0.5146], ["Ga", 0.0, 0.5, 0.474], ["Ga", 0.1667, 0.8333, 0.474], ["Ga", 0.0, 0.0, 0.474], ["Ga", 0.1667, 0.3333, 0.474], ["Ga", 0.3333, 0.6667, 0.474], ["Ga", 0.3333, 0.1667, 0.474], ["Ga", 0.5, 0.5, 0.474], ["Ga", 0.6667, 0.8333, 0.474], ["Ga", 0.5, 0.0, 0.474], ["Ga", 0.6667, 0.3333, 0.474], ["Ga", 0.8333, 0.6667, 0.474], ["Ga", 0.8333, 0.1667, 0.474], ["N", 0.1667, 0.6667, 0.4607], ["N", 0.3333, 1.0, 0.4607], ["N", 0.1667, 0.1667, 0.4607], ["N", 0.3333, 0.5, 0.4607], ["N", 0.5, 0.8333, 0.4607], ["N", 0.5, 0.3333, 0.4607], ["N", 0.6667, 0.6667, 0.4607], ["N", 0.8333, 1.0, 0.4607], ["N", 0.6667, 0.1667, 0.4607], ["N", 0.8333, 0.5, 0.4607], ["N", 0.0, 0.8333, 0.4607], ["N", 1.0, 0.3333, 0.4607], ["Ga", 0.1667, 0.6667, 0.4201], ["Ga", 0.3333, 1.0, 0.4201], ["Ga", 0.1667, 0.1667, 0.4201], ["Ga", 0.3333, 0.5, 0.4201], ["Ga", 0.5, 0.8333, 0.4201], ["Ga", 0.5, 0.3333, 0.4201], ["Ga", 0.6667, 0.6667, 0.4201], ["Ga", 0.8333, 1.0, 0.4201], ["Ga", 0.6667, 0.1667, 0.4201], ["Ga", 0.8333, 0.5, 0.4201], ["Ga", 0.0, 0.8333, 0.4201], ["Ga", 1.0, 0.3333, 0.4201], ["N", 0.0, 0.5, 0.4069], ["N", 0.1667, 0.8333, 0.4069], ["N", 0.0, 0.0, 0.4069], ["N", 0.1667, 0.3333, 0.4069], ["N", 0.3333, 0.6667, 0.4069], ["N", 0.3333, 0.1667, 0.4069], ["N", 0.5, 0.5, 0.4069], ["N", 0.6667, 0.8333, 0.4069], ["N", 0.5, 0.0, 0.4069], ["N", 0.6667, 0.3333, 0.4069], ["N", 0.8333, 0.6667, 0.4069], ["N", 0.8333, 0.1667, 0.4069], ["Ga", 0.0, 0.5, 0.3663], ["Ga", 0.1667, 0.8333, 0.3663], ["Ga", 0.0, 0.0, 0.3663], ["Ga", 0.1667, 0.3333, 0.3663], ["Ga", 0.3333, 0.6667, 0.3663], ["Ga", 0.3333, 0.1667, 0.3663], ["Ga", 0.5, 0.5, 0.3663], ["Ga", 0.6667, 0.8333, 0.3663], ["Ga", 0.5, 0.0, 0.3663], ["Ga", 0.6667, 0.3333, 0.3663], ["Ga", 0.8333, 0.6667, 0.3663], ["Ga", 0.8333, 0.1667, 0.3663], ["N", 0.1667, 0.6667, 0.353], ["N", 0.3333, 1.0, 0.353], ["N", 0.1667, 0.1667, 0.353], ["N", 0.3333, 0.5, 0.353], ["N", 0.5, 0.8333, 0.353], ["N", 0.5, 0.3333, 0.353], ["N", 0.6667, 0.6667, 0.353], ["N", 0.8333, 1.0, 0.353], ["N", 0.6667, 0.1667, 0.353], ["N", 0.8333, 0.5, 0.353], ["N", 0.0, 0.8333, 0.353], ["N", 1.0, 0.3333, 0.353], ["H", 0.3333, 1.0, 0.3319], ["H", 0.1667, 0.1667, 0.3319], ["H", 0.3333, 0.5, 0.3319], ["H", 0.5, 0.8333, 0.3319], ["H", 0.6667, 0.6667, 0.3319], ["H", 0.6667, 0.1667, 0.3319], ["H", 0.8333, 0.5, 0.3319], ["H", 0.0, 0.8333, 0.3319], ["H", 1.0, 0.3333, 0.3319], ["Ga", 0.9964, 0.4965, 0.9976], ["Ga", 0.1614, 0.8264, 0.0061], ["Ga", 0.9954, 0.9949, 0.0005], ["Ga", 0.165, 0.3287, 0.0009], ["Ga", 0.3301, 0.6565, 0.9982], ["Ga", 0.3236, 0.1624, 0.0017], ["Ga", 0.5002, 0.4957, 0.9968], ["Ga", 0.6654, 0.8244, 0.0012], ["Ga", 0.4897, 0.0007, 0.9951], ["Ga", 0.6589, 0.3363, 0.0006], ["Ga", 0.8421, 0.6592, 0.9982], ["Ga", 0.8282, 0.1599, 0.0025], ["N", 0.1617, 0.6599, 0.0136], ["N", 0.3284, 0.995, 0.0137], ["N", 0.1565, 0.1601, 0.0144], ["N", 0.3329, 0.4963, 0.0139], ["N", 0.4979, 0.8325, 0.0091], ["N", 0.4894, 0.3284, 0.0145], ["N", 0.673, 0.6616, 0.0115], ["N", 0.8268, 0.9911, 0.014], ["N", 0.6567, 0.1628, 0.0118], ["N", 0.8325, 0.4923, 0.0135], ["N", 0.9968, 0.8286, 0.0145], ["N", 0.997, 0.3321, 0.0134], ["Ga", 0.1656, 0.6637, 0.0541], ["Ga", 0.3344, 0.0006, 0.0542], ["Ga", 0.1654, 0.1663, 0.0542], ["Ga", 0.3339, 0.4995, 0.0534], ["Ga", 0.499, 0.8336, 0.0524], ["Ga", 0.4988, 0.3338, 0.0541], ["Ga", 0.6673, 0.6646, 0.053], ["Ga", 0.8329, 0.9988, 0.0543], ["Ga", 0.6643, 0.1661, 0.0529], ["Ga", 0.834, 0.499, 0.0537], ["Ga", 0.9984, 0.8326, 0.0546], ["Ga", 0.0005, 0.3344, 0.0536], ["N", 0.0, 0.5, 0.0671], ["N", 0.1667, 0.8333, 0.0671], ["N", 0.0, 0.0, 0.0671], ["N", 0.1667, 0.3333, 0.0671], ["N", 0.3333, 0.6667, 0.0671], ["N", 0.3333, 0.1667, 0.0671], ["N", 0.5, 0.5, 0.0671], ["N", 0.6667, 0.8333, 0.0671], ["N", 0.5, 0.0, 0.0671], ["N", 0.6667, 0.3333, 0.0671], ["N", 0.8333, 0.6667, 0.0671], ["N", 0.8333, 0.1667, 0.0671], ["Ga", 0.0, 0.5, 0.1077], ["Ga", 0.1667, 0.8333, 0.1077], ["Ga", 0.0, 0.0, 0.1077], ["Ga", 0.1667, 0.3333, 0.1077], ["Ga", 0.3333, 0.6667, 0.1077], ["Ga", 0.3333, 0.1667, 0.1077], ["Ga", 0.5, 0.5, 0.1077], ["Ga", 0.6667, 0.8333, 0.1077], ["Ga", 0.5, 0.0, 0.1077], ["Ga", 0.6667, 0.3333, 0.1077], ["Ga", 0.8333, 0.6667, 0.1077], ["Ga", 0.8333, 0.1667, 0.1077], ["N", 0.1667, 0.6667, 0.121], ["N", 0.3333, 1.0, 0.121], ["N", 0.1667, 0.1667, 0.121], ["N", 0.3333, 0.5, 0.121], ["N", 0.5, 0.8333, 0.121], ["N", 0.5, 0.3333, 0.121], ["N", 0.6667, 0.6667, 0.121], ["N", 0.8333, 1.0, 0.121], ["N", 0.6667, 0.1667, 0.121], ["N", 0.8333, 0.5, 0.121], ["N", 0.0, 0.8333, 0.121], ["N", 1.0, 0.3333, 0.121], ["Ga", 0.1667, 0.6667, 0.1615], ["Ga", 0.3333, 1.0, 0.1615], ["Ga", 0.1667, 0.1667, 0.1615], ["Ga", 0.3333, 0.5, 0.1615], ["Ga", 0.5, 0.8333, 0.1615], ["Ga", 0.5, 0.3333, 0.1615], ["Ga", 0.6667, 0.6667, 0.1615], ["Ga", 0.8333, 1.0, 0.1615], ["Ga", 0.6667, 0.1667, 0.1615], ["Ga", 0.8333, 0.5, 0.1615], ["Ga", 0.0, 0.8333, 0.1615], ["Ga", 1.0, 0.3333, 0.1615], ["N", 0.0, 0.5, 0.1748], ["N", 0.1667, 0.8333, 0.1748], ["N", 0.0, 0.0, 0.1748], ["N", 0.1667, 0.3333, 0.1748], ["N", 0.3333, 0.6667, 0.1748], ["N", 0.3333, 0.1667, 0.1748], ["N", 0.5, 0.5, 0.1748], ["N", 0.6667, 0.8333, 0.1748], ["N", 0.5, 0.0, 0.1748], ["N", 0.6667, 0.3333, 0.1748], ["N", 0.8333, 0.6667, 0.1748], ["N", 0.8333, 0.1667, 0.1748], ["Ga", 0.0, 0.5, 0.2154], ["Ga", 0.1667, 0.8333, 0.2154], ["Ga", 0.0, 0.0, 0.2154], ["Ga", 0.1667, 0.3333, 0.2154], ["Ga", 0.3333, 0.6667, 0.2154], ["Ga", 0.3333, 0.1667, 0.2154], ["Ga", 0.5, 0.5, 0.2154], ["Ga", 0.6667, 0.8333, 0.2154], ["Ga", 0.5, 0.0, 0.2154], ["Ga", 0.6667, 0.3333, 0.2154], ["Ga", 0.8333, 0.6667, 0.2154], ["Ga", 0.8333, 0.1667, 0.2154], ["N", 0.1667, 0.6667, 0.2286], ["N", 0.3333, 1.0, 0.2286], ["N", 0.1667, 0.1667, 0.2286], ["N", 0.3333, 0.5, 0.2286], ["N", 0.5, 0.8333, 0.2286], ["N", 0.5, 0.3333, 0.2286], ["N", 0.6667, 0.6667, 0.2286], ["N", 0.8333, 1.0, 0.2286], ["N", 0.6667, 0.1667, 0.2286], ["N", 0.8333, 0.5, 0.2286], ["N", 0.0, 0.8333, 0.2286], ["N", 1.0, 0.3333, 0.2286], ["H", 0.3333, 1.0, 0.2498], ["H", 0.1667, 0.1667, 0.2498], ["H", 0.3333, 0.5, 0.2498], ["H", 0.5, 0.8333, 0.2498], ["H", 0.6667, 0.6667, 0.2498], ["H", 0.6667, 0.1667, 0.2498], ["H", 0.8333, 0.5, 0.2498], ["H", 0.0, 0.8333, 0.2498], ["H", 1.0, 0.3333, 0.2498], ["O", 0.1182, 0.2781, 0.8339], ["O", 0.6237, 0.2575, 0.7015], ["Ge", 0.7395, 0.3541, 0.7294], ["O", 0.2303, 0.5261, 0.8097], ["Si", 0.0479, 0.1267, 0.8499], ["Ge", 0.921, 0.6366, 0.9305], ["O", 0.8592, 0.2282, 0.9147], ["O", 0.0962, 0.4911, 0.8602], ["O", 0.3289, 0.7917, 0.7889], ["O", 0.2961, 0.7941, 0.6631], ["Si", 0.1264, 0.3996, 0.6441], ["Si", 0.2982, 0.1461, 0.8837], ["O", 0.5335, 0.7842, 0.6468], ["Si", 0.6851, 0.5289, 0.8316], ["Si", 0.6999, 0.8306, 0.6462], ["O", 0.9065, 0.7798, 0.9202], ["Si", 0.4752, 0.8548, 0.7731], ["O", 0.3001, 0.1585, 0.9649], ["O", 0.7804, 0.8351, 0.7862], ["Si", 0.558, 0.662, 0.9387], ["O", 0.1143, 0.5835, 0.7637], ["O", 0.9908, 0.4193, 0.6341], ["Si", 0.7082, 0.1709, 0.6958], ["O", 0.9369, 0.9908, 0.8314], ["O", 0.9471, 0.6483, 0.9669], ["Si", 0.8474, 0.4181, 0.8055], ["O", 0.826, 0.9734, 0.6597], ["O", 0.8898, 0.524, 0.7293], ["O", 0.5669, 0.5541, 0.9168], ["Si", 0.1153, 0.9187, 0.7723], ["Ge", 0.4535, 0.3328, 0.6425], ["O", 0.2211, 0.4904, 0.9134], ["O", 0.6223, 0.5918, 0.7555], ["Si", 0.8543, 0.0965, 0.8984], ["O", 0.7338, 0.1126, 0.8318], ["O", 0.5203, 0.2564, 0.9256], ["O", 0.8758, 0.5365, 0.7825], ["Ge", 0.3786, 0.1053, 0.9409], ["O", 0.8439, 0.1389, 0.9655], ["O", 0.0397, 0.7347, 0.8583], ["O", 0.493, 0.9366, 0.8526], ["Ge", 0.1769, 0.4749, 0.9481], ["O", 0.2871, 0.0124, 0.7661], ["Si", 0.6831, 0.5712, 0.6393], ["O", 0.2452, 0.5266, 0.663], ["O", 0.7677, 0.4852, 0.9207], ["O", 0.3642, 0.2976, 0.7657], ["O", 0.7378, 0.2724, 0.7906], ["O", 0.5147, 0.7329, 0.7773], ["O", 0.7043, 0.696, 0.6595], ["O", 0.4585, 0.7215, 0.7003], ["O", 0.9765, 0.9441, 0.9646], ["O", 0.4753, 0.9891, 0.6212], ["O", 0.7291, 0.3272, 0.6182], ["Si", 0.1057, 0.4186, 0.8311], ["Si", 0.6447, 0.1282, 0.8063], ["Ge", 0.4862, 0.4793, 0.8847], ["O", 0.1769, 0.8681, 0.621], ["O", 0.0382, 0.7738, 0.7543], ["O", 0.1808, 0.3361, 0.9632], ["Si", 0.5612, 0.8624, 0.7177], ["O", 0.7784, 0.2229, 0.6657], ["Ge", 0.2558, 0.1297, 0.6832], ["O", 0.0493, 0.2454, 0.6583], ["O", 0.6767, 0.8369, 0.7345], ["O", 0.7272, 0.287, 0.9559], ["O", 0.8318, 0.1576, 0.6174], ["O", 0.6155, 0.3381, 0.7533], ["Si", 0.2701, 0.1419, 0.7519], ["O", 0.6291, 0.001, 0.698], ["O", 0.4731, 0.5824, 0.966], ["Si", 0.9816, 0.6067, 0.7565], ["O", 0.7836, 0.6986, 0.8294], ["O", 0.2104, 0.4033, 0.6164], ["O", 0.8107, 0.2408, 0.7235], ["O", 0.631, 0.438, 0.9698], ["Ge", 0.3262, 0.9353, 0.6417], ["O", 0.4417, 0.0061, 0.958], ["Si", 0.6534, 0.9731, 0.8512], ["O", 0.1633, 0.0916, 0.8628], ["Si", 0.1135, 0.8017, 0.8283], ["O", 0.1035, 0.6646, 0.8143], ["O", 0.7105, 0.7853, 0.9517], ["O", 0.3354, 0.301, 0.6689], ["Si", 0.8254, 0.2799, 0.6346], ["O", 0.1001, 0.0525, 0.7611], ["O", 0.9912, 0.4203, 0.956], ["Ge", 0.3536, 0.6471, 0.8981], ["O", 0.2638, 0.052, 0.912], ["O", 0.3841, 0.2002, 0.6185], ["O", 0.0384, 0.6131, 0.9105], ["O", 0.2516, 0.637, 0.9637], ["O", 0.0314, 0.0568, 0.621], ["O", 0.6681, 0.8509, 0.8357], ["Si", 0.9925, 0.0783, 0.6522], ["O", 0.9731, 0.1576, 0.8753], ["Si", 0.4218, 0.0294, 0.8444], ["Si", 0.6555, 0.749, 0.7633], ["O", 0.8789, 0.9981, 0.9189], ["O", 0.7077, 0.0018, 0.8827], ["O", 0.4876, 0.7405, 0.9223], ["O", 0.7348, 0.8328, 0.6139], ["O", 0.4642, 0.881, 0.7406], ["O", 0.4209, 0.585, 0.8724], ["O", 0.419, 0.1293, 0.8681], ["O", 0.605, 0.4856, 0.8609], ["O", 0.2862, 0.1506, 0.7186], ["Si", 0.1996, 0.6357, 0.793], ["O", 0.5965, 0.9988, 0.7857], ["O", 0.5737, 0.4602, 0.8061], ["O", 0.3492, 0.0582, 0.6676], ["O", 0.3509, 0.3098, 0.8893], ["O", 0.7844, 0.4585, 0.8318], ["O", 0.2828, 0.7418, 0.8839], ["Si", 0.7978, 0.8473, 0.8202], ["O", 0.8095, 0.6156, 0.6185], ["O", 0.063, 0.8708, 0.8043], ["O", 0.5249, 0.5014, 0.6207], ["O", 0.5096, 0.1294, 0.8188], ["O", 0.6231, 0.426, 0.6569], ["O", 0.0791, 0.0391, 0.6749], ["Ge", 0.5426, 0.4242, 0.7706], ["Si", 0.6556, 0.3724, 0.9416], ["Si", 0.8562, 0.2636, 0.947], ["O", 0.2673, 0.9218, 0.8351], ["Ge", 0.3818, 0.7013, 0.6678], ["O", 0.9664, 0.3834, 0.814], ["Si", 0.874, 0.8822, 0.9391], ["Ge", 0.1025, 0.6383, 0.8766]]}, "structure_after_r2scan": {"lattice_angstrom": [[9.567, 5.524, 0.0], [-9.567, 5.524, 0.0], [0.0, 0.0, 48.237]], "sites_fractional": [["Ga", 0.0, 0.4949, 0.5823], ["Ga", 0.1697, 0.8443, 0.5838], ["Ga", 0.0016, 0.0062, 0.585], ["Ga", 0.171, 0.3349, 0.5815], ["Ga", 0.3374, 0.6665, 0.5763], ["Ga", 0.3414, 0.1731, 0.5817], ["Ga", 0.5078, 0.5035, 0.5806], ["Ga", 0.675, 0.8365, 0.5797], ["Ga", 0.4984, 0.0037, 0.584], ["Ga", 0.6766, 0.333, 0.5821], ["Ga", 0.8347, 0.6675, 0.5822], ["Ga", 0.8319, 0.162, 0.5807], ["N", 0.1677, 0.6682, 0.5714], ["N", 0.3355, 0.0038, 0.5681], ["N", 0.1725, 0.17, 0.569], ["N", 0.3406, 0.5022, 0.5673], ["N", 0.5035, 0.8366, 0.5695], ["N", 0.5112, 0.3387, 0.5684], ["N", 0.67, 0.6669, 0.5671], ["N", 0.8401, 0.0036, 0.5671], ["N", 0.6648, 0.1626, 0.568], ["N", 0.8415, 0.5029, 0.5683], ["N", 0.0005, 0.8375, 0.5702], ["N", 0.0029, 0.3338, 0.5686], ["Ga", 0.1647, 0.6671, 0.5281], ["Ga", 0.3341, 0.001, 0.5282], ["Ga", 0.167, 0.1661, 0.5286], ["Ga", 0.3344, 0.4988, 0.5269], ["Ga", 0.5024, 0.8363, 0.5278], ["Ga", 0.5018, 0.3336, 0.5281], ["Ga", 0.6673, 0.6662, 0.5274], ["Ga", 0.8357, 0.0013, 0.5276], ["Ga", 0.6658, 0.1659, 0.5281], ["Ga", 0.8339, 0.5003, 0.528], ["Ga", 0.9995, 0.8347, 0.5292], ["Ga", 0.0001, 0.3332, 0.528], ["N", 0.0, 0.5, 0.5146], ["N", 0.1667, 0.8333, 0.5146], ["N", 0.0, 0.0, 0.5146], ["N", 0.1667, 0.3333, 0.5146], ["N", 0.3333, 0.6667, 0.5146], ["N", 0.3333, 0.1667, 0.5146], ["N", 0.5, 0.5, 0.5146], ["N", 0.6667, 0.8333, 0.5146], ["N", 0.5, 0.0, 0.5146], ["N", 0.6667, 0.3333, 0.5146], ["N", 0.8333, 0.6667, 0.5146], ["N", 0.8333, 0.1667, 0.5146], ["Ga", 0.0, 0.5, 0.474], ["Ga", 0.1667, 0.8333, 0.474], ["Ga", 0.0, 0.0, 0.474], ["Ga", 0.1667, 0.3333, 0.474], ["Ga", 0.3333, 0.6667, 0.474], ["Ga", 0.3333, 0.1667, 0.474], ["Ga", 0.5, 0.5, 0.474], ["Ga", 0.6667, 0.8333, 0.474], ["Ga", 0.5, 0.0, 0.474], ["Ga", 0.6667, 0.3333, 0.474], ["Ga", 0.8333, 0.6667, 0.474], ["Ga", 0.8333, 0.1667, 0.474], ["N", 0.1667, 0.6667, 0.4607], ["N", 0.3333, 1.0, 0.4607], ["N", 0.1667, 0.1667, 0.4607], ["N", 0.3333, 0.5, 0.4607], ["N", 0.5, 0.8333, 0.4607], ["N", 0.5, 0.3333, 0.4607], ["N", 0.6667, 0.6667, 0.4607], ["N", 0.8333, 1.0, 0.4607], ["N", 0.6667, 0.1667, 0.4607], ["N", 0.8333, 0.5, 0.4607], ["N", 0.0, 0.8333, 0.4607], ["N", 1.0, 0.3333, 0.4607], ["Ga", 0.1667, 0.6667, 0.4201], ["Ga", 0.3333, 1.0, 0.4201], ["Ga", 0.1667, 0.1667, 0.4201], ["Ga", 0.3333, 0.5, 0.4201], ["Ga", 0.5, 0.8333, 0.4201], ["Ga", 0.5, 0.3333, 0.4201], ["Ga", 0.6667, 0.6667, 0.4201], ["Ga", 0.8333, 1.0, 0.4201], ["Ga", 0.6667, 0.1667, 0.4201], ["Ga", 0.8333, 0.5, 0.4201], ["Ga", 0.0, 0.8333, 0.4201], ["Ga", 1.0, 0.3333, 0.4201], ["N", 0.0, 0.5, 0.4069], ["N", 0.1667, 0.8333, 0.4069], ["N", 0.0, 0.0, 0.4069], ["N", 0.1667, 0.3333, 0.4069], ["N", 0.3333, 0.6667, 0.4069], ["N", 0.3333, 0.1667, 0.4069], ["N", 0.5, 0.5, 0.4069], ["N", 0.6667, 0.8333, 0.4069], ["N", 0.5, 0.0, 0.4069], ["N", 0.6667, 0.3333, 0.4069], ["N", 0.8333, 0.6667, 0.4069], ["N", 0.8333, 0.1667, 0.4069], ["Ga", 0.0, 0.5, 0.3663], ["Ga", 0.1667, 0.8333, 0.3663], ["Ga", 0.0, 0.0, 0.3663], ["Ga", 0.1667, 0.3333, 0.3663], ["Ga", 0.3333, 0.6667, 0.3663], ["Ga", 0.3333, 0.1667, 0.3663], ["Ga", 0.5, 0.5, 0.3663], ["Ga", 0.6667, 0.8333, 0.3663], ["Ga", 0.5, 0.0, 0.3663], ["Ga", 0.6667, 0.3333, 0.3663], ["Ga", 0.8333, 0.6667, 0.3663], ["Ga", 0.8333, 0.1667, 0.3663], ["N", 0.1667, 0.6667, 0.353], ["N", 0.3333, 1.0, 0.353], ["N", 0.1667, 0.1667, 0.353], ["N", 0.3333, 0.5, 0.353], ["N", 0.5, 0.8333, 0.353], ["N", 0.5, 0.3333, 0.353], ["N", 0.6667, 0.6667, 0.353], ["N", 0.8333, 1.0, 0.353], ["N", 0.6667, 0.1667, 0.353], ["N", 0.8333, 0.5, 0.353], ["N", 0.0, 0.8333, 0.353], ["N", 1.0, 0.3333, 0.353], ["H", 0.3333, 1.0, 0.3319], ["H", 0.1667, 0.1667, 0.3319], ["H", 0.3333, 0.5, 0.3319], ["H", 0.5, 0.8333, 0.3319], ["H", 0.6667, 0.6667, 0.3319], ["H", 0.6667, 0.1667, 0.3319], ["H", 0.8333, 0.5, 0.3319], ["H", 0.0, 0.8333, 0.3319], ["H", 1.0, 0.3333, 0.3319], ["Ga", 0.9977, 0.4959, 0.9998], ["Ga", 0.1597, 0.8259, 0.0051], ["Ga", 0.9957, 0.9976, 0.0004], ["Ga", 0.1659, 0.3307, 0.0003], ["Ga", 0.3331, 0.6586, 0.9978], ["Ga", 0.3243, 0.1639, 0.0018], ["Ga", 0.5035, 0.5004, 0.9962], ["Ga", 0.6655, 0.8275, 0.9991], ["Ga", 0.4895, 0.0036, 0.9951], ["Ga", 0.6614, 0.3375, 0.0003], ["Ga", 0.839, 0.6622, 0.9981], ["Ga", 0.8274, 0.1612, 0.0029], ["N", 0.162, 0.6611, 0.014], ["N", 0.3268, 0.995, 0.0134], ["N", 0.1575, 0.1627, 0.0142], ["N", 0.3334, 0.4967, 0.0137], ["N", 0.4983, 0.8356, 0.009], ["N", 0.4923, 0.3296, 0.014], ["N", 0.6724, 0.6659, 0.0117], ["N", 0.8267, 0.9931, 0.0137], ["N", 0.6568, 0.1642, 0.0123], ["N", 0.8329, 0.4958, 0.0131], ["N", 0.9968, 0.8316, 0.0141], ["N", 0.9974, 0.3313, 0.0138], ["Ga", 0.1661, 0.6647, 0.0543], ["Ga", 0.334, 0.0003, 0.054], ["Ga", 0.1653, 0.1668, 0.0541], ["Ga", 0.3339, 0.4995, 0.0533], ["Ga", 0.4996, 0.8342, 0.0521], ["Ga", 0.4991, 0.334, 0.0538], ["Ga", 0.6671, 0.6658, 0.0528], ["Ga", 0.8323, 0.9984, 0.054], ["Ga", 0.6639, 0.1661, 0.0531], ["Ga", 0.8336, 0.4996, 0.0537], ["Ga", 0.9985, 0.8331, 0.0543], ["Ga", 0.0008, 0.3339, 0.0539], ["N", 0.0, 0.5, 0.0671], ["N", 0.1667, 0.8333, 0.0671], ["N", 0.0, 0.0, 0.0671], ["N", 0.1667, 0.3333, 0.0671], ["N", 0.3333, 0.6667, 0.0671], ["N", 0.3333, 0.1667, 0.0671], ["N", 0.5, 0.5, 0.0671], ["N", 0.6667, 0.8333, 0.0671], ["N", 0.5, 0.0, 0.0671], ["N", 0.6667, 0.3333, 0.0671], ["N", 0.8333, 0.6667, 0.0671], ["N", 0.8333, 0.1667, 0.0671], ["Ga", 0.0, 0.5, 0.1077], ["Ga", 0.1667, 0.8333, 0.1077], ["Ga", 0.0, 0.0, 0.1077], ["Ga", 0.1667, 0.3333, 0.1077], ["Ga", 0.3333, 0.6667, 0.1077], ["Ga", 0.3333, 0.1667, 0.1077], ["Ga", 0.5, 0.5, 0.1077], ["Ga", 0.6667, 0.8333, 0.1077], ["Ga", 0.5, 0.0, 0.1077], ["Ga", 0.6667, 0.3333, 0.1077], ["Ga", 0.8333, 0.6667, 0.1077], ["Ga", 0.8333, 0.1667, 0.1077], ["N", 0.1667, 0.6667, 0.121], ["N", 0.3333, 1.0, 0.121], ["N", 0.1667, 0.1667, 0.121], ["N", 0.3333, 0.5, 0.121], ["N", 0.5, 0.8333, 0.121], ["N", 0.5, 0.3333, 0.121], ["N", 0.6667, 0.6667, 0.121], ["N", 0.8333, 1.0, 0.121], ["N", 0.6667, 0.1667, 0.121], ["N", 0.8333, 0.5, 0.121], ["N", 0.0, 0.8333, 0.121], ["N", 1.0, 0.3333, 0.121], ["Ga", 0.1667, 0.6667, 0.1615], ["Ga", 0.3333, 1.0, 0.1615], ["Ga", 0.1667, 0.1667, 0.1615], ["Ga", 0.3333, 0.5, 0.1615], ["Ga", 0.5, 0.8333, 0.1615], ["Ga", 0.5, 0.3333, 0.1615], ["Ga", 0.6667, 0.6667, 0.1615], ["Ga", 0.8333, 1.0, 0.1615], ["Ga", 0.6667, 0.1667, 0.1615], ["Ga", 0.8333, 0.5, 0.1615], ["Ga", 0.0, 0.8333, 0.1615], ["Ga", 1.0, 0.3333, 0.1615], ["N", 0.0, 0.5, 0.1748], ["N", 0.1667, 0.8333, 0.1748], ["N", 0.0, 0.0, 0.1748], ["N", 0.1667, 0.3333, 0.1748], ["N", 0.3333, 0.6667, 0.1748], ["N", 0.3333, 0.1667, 0.1748], ["N", 0.5, 0.5, 0.1748], ["N", 0.6667, 0.8333, 0.1748], ["N", 0.5, 0.0, 0.1748], ["N", 0.6667, 0.3333, 0.1748], ["N", 0.8333, 0.6667, 0.1748], ["N", 0.8333, 0.1667, 0.1748], ["Ga", 0.0, 0.5, 0.2154], ["Ga", 0.1667, 0.8333, 0.2154], ["Ga", 0.0, 0.0, 0.2154], ["Ga", 0.1667, 0.3333, 0.2154], ["Ga", 0.3333, 0.6667, 0.2154], ["Ga", 0.3333, 0.1667, 0.2154], ["Ga", 0.5, 0.5, 0.2154], ["Ga", 0.6667, 0.8333, 0.2154], ["Ga", 0.5, 0.0, 0.2154], ["Ga", 0.6667, 0.3333, 0.2154], ["Ga", 0.8333, 0.6667, 0.2154], ["Ga", 0.8333, 0.1667, 0.2154], ["N", 0.1667, 0.6667, 0.2286], ["N", 0.3333, 1.0, 0.2286], ["N", 0.1667, 0.1667, 0.2286], ["N", 0.3333, 0.5, 0.2286], ["N", 0.5, 0.8333, 0.2286], ["N", 0.5, 0.3333, 0.2286], ["N", 0.6667, 0.6667, 0.2286], ["N", 0.8333, 1.0, 0.2286], ["N", 0.6667, 0.1667, 0.2286], ["N", 0.8333, 0.5, 0.2286], ["N", 0.0, 0.8333, 0.2286], ["N", 1.0, 0.3333, 0.2286], ["H", 0.3333, 1.0, 0.2498], ["H", 0.1667, 0.1667, 0.2498], ["H", 0.3333, 0.5, 0.2498], ["H", 0.5, 0.8333, 0.2498], ["H", 0.6667, 0.6667, 0.2498], ["H", 0.6667, 0.1667, 0.2498], ["H", 0.8333, 0.5, 0.2498], ["H", 0.0, 0.8333, 0.2498], ["H", 1.0, 0.3333, 0.2498], ["O", 0.1092, 0.3041, 0.8349], ["O", 0.6247, 0.2781, 0.7005], ["Ge", 0.7355, 0.3761, 0.7288], ["O", 0.2233, 0.5523, 0.8097], ["Si", 0.0419, 0.1532, 0.851], ["Ge", 0.9108, 0.6588, 0.9299], ["O", 0.8458, 0.2484, 0.9157], ["O", 0.0892, 0.5182, 0.8601], ["O", 0.3248, 0.8167, 0.788], ["O", 0.2889, 0.796, 0.661], ["Si", 0.1306, 0.4047, 0.6431], ["Si", 0.297, 0.1718, 0.8841], ["O", 0.533, 0.7907, 0.6469], ["Si", 0.6795, 0.5546, 0.8315], ["Si", 0.6991, 0.8359, 0.6463], ["O", 0.8837, 0.7952, 0.9198], ["Si", 0.4706, 0.8797, 0.7722], ["O", 0.2991, 0.1664, 0.9651], ["O", 0.7769, 0.8632, 0.7865], ["Si", 0.5499, 0.682, 0.9398], ["O", 0.1077, 0.6088, 0.7634], ["O", 0.9967, 0.4252, 0.6303], ["Si", 0.712, 0.1937, 0.6959], ["O", 0.9326, 0.0166, 0.8323], ["O", 0.9417, 0.6723, 0.9656], ["Si", 0.8412, 0.4447, 0.8051], ["O", 0.8243, 0.9787, 0.6601], ["O", 0.8838, 0.5467, 0.729], ["O", 0.566, 0.5794, 0.9176], ["Si", 0.1077, 0.9435, 0.7717], ["Ge", 0.4538, 0.3403, 0.6417], ["O", 0.2095, 0.5079, 0.9132], ["O", 0.6205, 0.6177, 0.7563], ["Si", 0.8405, 0.1181, 0.8987], ["O", 0.7252, 0.1394, 0.8308], ["O", 0.5204, 0.2724, 0.9262], ["O", 0.8701, 0.5637, 0.7823], ["Ge", 0.3796, 0.118, 0.9407], ["O", 0.8311, 0.1506, 0.9654], ["O", 0.0352, 0.763, 0.8579], ["O", 0.4836, 0.9628, 0.851], ["Ge", 0.169, 0.4854, 0.9482], ["O", 0.2803, 0.0351, 0.7663], ["Si", 0.6839, 0.5779, 0.6392], ["O", 0.2458, 0.5338, 0.6622], ["O", 0.7632, 0.5, 0.9208], ["O", 0.3605, 0.3206, 0.7653], ["O", 0.732, 0.3004, 0.7899], ["O", 0.5119, 0.7596, 0.7771], ["O", 0.7022, 0.7008, 0.6597], ["O", 0.4573, 0.7416, 0.7], ["O", 0.9728, 0.9672, 0.9635], ["O", 0.4744, 0.9961, 0.6214], ["O", 0.7313, 0.3353, 0.618], ["Si", 0.0985, 0.4451, 0.831], ["Si", 0.6378, 0.1548, 0.805], ["Ge", 0.4843, 0.5043, 0.8855], ["O", 0.1767, 0.8833, 0.6204], ["O", 0.0304, 0.7986, 0.7538], ["O", 0.1748, 0.3459, 0.9624], ["Si", 0.5595, 0.8844, 0.7171], ["O", 0.7915, 0.2479, 0.6664], ["Ge", 0.2551, 0.1392, 0.683], ["O", 0.0462, 0.2525, 0.6581], ["O", 0.6745, 0.8608, 0.7345], ["O", 0.7217, 0.3096, 0.9588], ["O", 0.8249, 0.1584, 0.6181], ["O", 0.6091, 0.3622, 0.752], ["Si", 0.2664, 0.1648, 0.7515], ["O", 0.6311, 0.0234, 0.6975], ["O", 0.47, 0.6009, 0.9674], ["Si", 0.9751, 0.6318, 0.7561], ["O", 0.7764, 0.7245, 0.8296], ["O", 0.216, 0.401, 0.6166], ["O", 0.8085, 0.2635, 0.7242], ["O", 0.6263, 0.4627, 0.9697], ["Ge", 0.3242, 0.9449, 0.6414], ["O", 0.4454, 0.0209, 0.9579], ["Si", 0.6445, 0.0007, 0.8503], ["O", 0.1595, 0.1219, 0.8641], ["Si", 0.1065, 0.8292, 0.8277], ["O", 0.0999, 0.6937, 0.8138], ["O", 0.701, 0.8086, 0.9541], ["O", 0.3344, 0.3086, 0.6679], ["Si", 0.8271, 0.2873, 0.6342], ["O", 0.0956, 0.078, 0.76], ["O", 0.9849, 0.4326, 0.9574], ["Ge", 0.3439, 0.6658, 0.8988], ["O", 0.2666, 0.0714, 0.9114], ["O", 0.3852, 0.2035, 0.6188], ["O", 0.0341, 0.6444, 0.91], ["O", 0.248, 0.6463, 0.9642], ["O", 0.0281, 0.0638, 0.6208], ["O", 0.6633, 0.879, 0.8358], ["Si", 0.9903, 0.0846, 0.652], ["O", 0.9643, 0.1794, 0.8766], ["Si", 0.4149, 0.0581, 0.8429], ["Si", 0.653, 0.7749, 0.7636], ["O", 0.8563, 0.0129, 0.9189], ["O", 0.6958, 0.0313, 0.882], ["O", 0.4767, 0.7577, 0.9235], ["O", 0.7332, 0.8363, 0.6141], ["O", 0.4601, 0.9025, 0.7395], ["O", 0.415, 0.6065, 0.8733], ["O", 0.4163, 0.1599, 0.8667], ["O", 0.6011, 0.5118, 0.8611], ["O", 0.2863, 0.1704, 0.7183], ["Si", 0.1942, 0.6622, 0.7926], ["O", 0.5911, 0.0257, 0.7843], ["O", 0.5683, 0.4827, 0.806], ["O", 0.345, 0.0606, 0.6688], ["O", 0.3525, 0.3346, 0.8916], ["O", 0.7799, 0.4856, 0.8317], ["O", 0.2785, 0.7647, 0.8842], ["Si", 0.793, 0.8745, 0.8205], ["O", 0.8119, 0.6238, 0.6188], ["O", 0.0536, 0.8963, 0.8036], ["O", 0.5257, 0.5075, 0.6203], ["O", 0.5018, 0.1556, 0.817], ["O", 0.6225, 0.432, 0.6565], ["O", 0.0786, 0.0478, 0.6747], ["Ge", 0.5392, 0.448, 0.7704], ["Si", 0.6505, 0.3932, 0.9424], ["Si", 0.8466, 0.2797, 0.9483], ["O", 0.2587, 0.9522, 0.8344], ["Ge", 0.3802, 0.7105, 0.6673], ["O", 0.9599, 0.4097, 0.8137], ["Si", 0.8627, 0.9033, 0.9393], ["Ge", 0.0982, 0.6668, 0.8762]]}, "definitions": "The barrier for holes is the channel's valence edge less the insulator's, and that for electrons is the insulator's conduction edge less the channel's. By our own rule, the glass's valence edge passes over one filled level for every 20 anions, which in oxides usually puts it 0.2 to 0.7 eV under the highest, and with nitrogen can put it further. Its conduction edge passes over up to as many empty levels that are spread over fewer than ten atoms.", "run_times": ["r²SCAN and HSE06 on the channel's crystal (4 atoms): 11 s on 16 vCPUs (Intel Xeon).", "melt, quench and vibrations of the glass with PET-MAD, 6 runs (120 atoms): 1,180 to 2,224 s each on 4 vCPUs (AMD EPYC, Intel Xeon).", "r²SCAN relaxation of the glass in the DFT code, 6 runs (120 atoms): 95 to 246 s each on 16 vCPUs (AMD EPYC, Intel Xeon).", "levels of the glass in the DFT code, once with HSE06 and twice with dielectric-dependent PBE0, 6 runs (120 atoms): 286 to 622 s each on 16 vCPUs (AMD EPYC).", "melt and quench of the insulator on the channel with PET-MAD, 10 runs (297 atoms): 707 to 2,420 s each on 16 vCPUs (AMD EPYC, Intel Xeon).", "r²SCAN relaxation of the stack in the DFT code, 10 runs (387 atoms): 380 to 1,516 s each on 16 vCPUs (AMD EPYC, Intel Xeon)."]}